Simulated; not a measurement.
{"formula": "Ba5Zr2N6", "space_group": "C2/c", "property": "orbital make-up of the electronic states", "method": {"name": "r²SCAN, with Löwdin's projections of the states", "program": "our DFT code", "known_error": "In our tests on 61 crystals, our DFT code and VASP agreed within 0.05 eV on a centre and 1 point on a share nine times in ten, but another choice of orbitals often changes a share by 10 to 60% of itself, and typically moves a centre by 0.1 eV, or by 0.3 for an early metal's d and 0.7 for a metal's p."}, "notes": ["Our DFT code projects the states on free atoms' orbitals, made orthogonal by Löwdin's method, and our own script averages over energy, so counts and shares are approximate.", "A shell's centre is the mean energy of the middle 80% of its filled states, over all its element's atoms, and its marks are the means around their 10% and 90% points. Its count includes its share of the bonds, so a formally empty shell has one too.", "What a shell has below the lowest energy that is counted, as in the 2s bands of N, O and F, is left out, so its count can be short.", "Energies are from the valence-band top, and states are counted down to −12 eV, or −17 for Ba 5p. A shell may have gaps between its marks, so its centre is a mean and needn't be a level. Weight in a distant band can pull a mark far out, and the centre too.", "The shares of the highest filled and the lowest empty state are means over any states that are degenerate with them. Those within 0.3 eV can differ, since a flatter band nearby can outweigh that state.", "The empty d shell of Ba is projected on for the shares, and not for the counts.", "The d shell of Ba is wide enough to take in part of the neighbours' states, so its weight in the filled states can be too high.", "These states are calculated without spin–orbit coupling, which would split Ba 5p.", "The remaining notes are on the crystal's structure and ground state.", "The gap in r²SCAN is typically 20 to 30% too narrow, by our tests."], "caution": "Some of these results are doubtful; see the notes after them.", "values": {"filled_shells": {"Ba 5p": {"electrons_per_atom": 5.9, "centre_eV": -12.36, "lower_mark_eV": -13.6, "upper_mark_eV": -11.0}, "Zr 4d": {"electrons_per_atom": 2.5, "centre_eV": -1.81, "lower_mark_eV": -6.3, "upper_mark_eV": -0.9}, "N 2p": {"electrons_per_atom": 4.5, "centre_eV": -1.11, "lower_mark_eV": -2.2, "upper_mark_eV": -0.3}}, "shares_within_0.3_eV_of_the_valence_band_top_percent": {"N 2p": 80, "Ba 5d": 11, "Zr 4d": 2, "the rest": 8}, "shares_within_0.3_eV_of_the_conduction_band_bottom_percent": {"Ba 5d": 32, "Zr 4d": 9, "N 2p": 5, "the rest": 54}, "shares_of_the_highest_filled_state_percent": {"N 2p": 79, "Ba 5d": 10, "Zr 4d": 2, "the rest": 9}, "shares_of_the_lowest_empty_state_percent": {"Ba 5d": 27, "Zr 4d": 6, "N 2p": 3, "the rest": 64}}, "structure": {"cell": {"a": 11.22, "b": 7.397, "c": 14.909, "beta": 96.22}, "sites": [["Ba", "4e", 0, 0.0927, 0.25], ["Ba", "8f", 0.038, 0.2282, 0.9786], ["Ba", "8f", 0.1543, 0.4501, 0.7052], ["Zr", "8f", 0.2237, 0.3762, 0.4224], ["N", "8f", 0.0585, 0.4842, 0.3793], ["N", "8f", 0.1439, 0.0974, 0.6623], ["N", "8f", 0.199, 0.0968, 0.4429]], "relaxed_in": "r²SCAN", "starting_structure": "a calculated one from the Materials Project"}, "ground_state": {"method": "r²SCAN", "program": "our DFT code", "energy_above_hull_meV_per_atom": 91, "magnetic_order": "none"}, "notes_on_the_results": {"notes": ["The highest energy at which Ba 5p holds most of the states is −11.48 eV, and the next band begins 0.10 eV above that.", "The rest of the states lies in shells that aren't named, such as most elements' outer s, or in no orbital, as between the atoms. At the conduction-band bottom it is so large that the named shells are a poor description. Most metals' empty p shells aren't projected on, so their neighbours' counts and shares take in part of that weight.", "The remaining notes are on the crystal's structure and ground state.", "Another structure of this formula, one built by analogy with a form of Ba₅Ti₂N₆, in space group P-1, lies 83 meV per atom below the crystal."]}, "run_times": {"this_property": ["Our DFT code, r²SCAN single point with density of states, 2 runs (26 atoms, 48 k-points, 324-point k-mesh for the density of states): 2.4 to 2.5 min each on 16 vCPUs (Intel Xeon).", "Of these, the runs added for the analysis of the shells (methods run: r²SCAN) used 39 vCPU-minutes.", "Of these, the runs added for the analysis of the band edges (methods run: r²SCAN) used 39 vCPU-minutes.", "A calculation may also rest on runs that weren't added for it."]}}